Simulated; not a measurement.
{"formula": "URuS3", "space_group": "Pnma", "property": "altermagnetism and spin splitting", "method": {"name": "r²SCAN", "program": "dft", "known_error": "Its classing of a given order agreed with a second analysis for all 137 antiferromagnets in our tests, so it is as sure as the calculated order and structure."}, "notes": ["These values belong to the calculated collinear order, which may well not be the real one, and another order would have others.", "The values leave out spin–orbit coupling.", "The remaining notes are on the crystal's structure and ground state.", "A partly filled 5f shell has several states in r²SCAN, and a calculation can end in one that is up to 0.1 eV per atom above the lowest, with another gap and another ranking of the magnetic orders.", "The moments on uranium are the spins alone, without the orbital moment, which opposes the spin and is usually as large or larger. The real moments on uranium, and their order, may be quite different, or they may vanish.", "r²SCAN puts the filled 5f levels of uranium too high and the empty ones too low, so the real gap may be much wider than r²SCAN's.", "r²SCAN can choose the wrong magnetic order, or give one to a crystal that really has none."], "caution": "The crystal's structure or ground state is in some doubt; see the notes after the results.", "structure": {"cell": {"a": 6.942, "b": 8.845, "c": 5.969}, "sites": [["U", "4c", 0.1166, 0.25, 0.4335], ["Ru", "4a", 0, 0, 0], ["S", "4c", 0.4563, 0.25, 0.6456], ["S", "8d", 0.1846, 0.5567, 0.6568]], "relaxed_in": "r²SCAN", "starting_structure": "a calculated one from the Materials Project"}, "values": {"is_altermagnet": false, "largest_spin_moment_within_a_sphere_μB": 1.92, "best_other_order_less_best_altermagnet_meV_per_magnetic_atom": -75}, "ground_state": {"method": "r²SCAN", "program": "dft", "energy_above_hull_meV_per_atom": 4, "magnetic_order": "antiferromagnetic"}, "notes_on_the_results": {"notes": ["In the calculated order, spins are parallel out to 4.10 Å, and opposed in half of the U–U pairs at 4.78 Å and in none at 5.13 Å. The real crystal's pattern can be another.", "It isn't an altermagnet, since a translation takes one spin's atoms to the other's, which makes the two spins' bands the same at every k-point. Of the orders that were searched, the best altermagnet lies 75 meV per U higher. That compares the best order of each sort on the structure and k-points of the search's rougher runs, and so leaves out what each gains by relaxing.", "The remaining notes are on the crystal's structure and ground state.", "The ground state's band edges weren't searched for again with spin–orbit coupling, so its gap with that may be too wide."]}}